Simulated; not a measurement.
{"material": "amorphous Dy₀.₇Y₀.₃O₁.₅ on GaN", "family": "amorphous insulators on GaN and silicon carbide", "design": {"channel": "GaN", "host": "Dy", "guest": "Y", "share": 0.3, "nitrogen": 0}, "what": "one periodic stack of amorphous Dy₀.₇Y₀.₃O₁.₅ and GaN(0001), with two interfaces", "formula": "Dy28Ga120Y12H18N120O69", "method": "Quenched from the melt with the learned potential PET-MAD, and partly relaxed in r²SCAN (our DFT code) with the channel's inner planes held. The barriers use this stack's line-up, HSE06 edges for the channel, and dielectric-dependent PBE0 edges for the vibrating glass. The channel is two mirrored halves, whose backs are capped with hydrogen and face each other across a gap.", "check_against_measurements": {"summary": "Barriers for holes were compared with 18 photoemission values from three groups, mostly of simple oxides on GaN. A change of insulator within one group's values was 0.63 eV off, against 1.03 eV for predicting no change, but among the metal oxides alone it was hardly better than predicting no change. Barriers for electrons failed the same check (1.6 eV off, no better than no change), and oxynitrides, the interface's own dipole and the other properties are unchecked.", "properties": {"barrier for holes": {"bar": "missed, with an error in a change of 0.63 eV, where 0.5 was allowed and predicting no change gives 1.03", "least_change_taken_as_resolved": "0.65 eV"}}, "failed": {"barrier for electrons": "an error in a change of 1.63 eV, against a bar of 0.50 and 1.60 for predicting no change"}}, "known_limit": "Against 12 measured cases on GaN and SiC, ten of this method's conduction edges were within about 0.8 eV, as often high as low. MgO's was about 3 eV too low, and that of an oxide of Al and Ti 1.5 eV too high. So a change in the barrier for electrons between insulators was no better than predicting none. Where our DFT code holds a lanthanide's 4f shell in the core, it uses pslibrary's PAW files with an added f projector. That projector was set by agreement with VASP, so a repeat in VASP isn't wholly independent.", "caveats": ["The learned potential treated Dy as Y. DFT has Dy with its 4f shell in the core, so the edges leave out any 4f levels.", "By our own rule, a cell is partly crystallised if its cations' strongest Bragg peak is over half a perfect crystal's. Glassy ones have 0.15 to 0.4 of it, and some lie between.", "The hybrid's gaps of these glasses can miss those of real films by about 2 eV either way. Silica's is 9.9 eV against a measured 8.9 (Afanas'ev and Stesmans, 2000), and MgO's barriers on GaN are 2.3 eV for holes and 0.1 for electrons, against a measured 1.2 and 2.8 (Supardan and colleagues, 2019)."], "quench_ps": 13.8, "partly_crystallised": false, "strongest_bragg_peak_of_the_cations": 0.246, "barriers_ev": {"electrons": 1.619, "holes": 0.631}, "r2scan_gap_at_one_k_point_ev": 2.258, "largest_force_left_ev_angstrom": 0.57, "structure_from_learned_potential": {"lattice_angstrom": [[9.567, 5.524, 0.0], [-9.567, 5.524, 0.0], [0.0, 0.0, 48.426]], "sites_fractional": [["Ga", 0.9991, 0.5007, 0.5785], ["Ga", 0.1752, 0.8391, 0.5798], ["Ga", 0.0045, 0.0026, 0.5765], ["Ga", 0.1682, 0.3346, 0.5711], ["Ga", 0.3351, 0.6678, 0.5823], ["Ga", 0.3352, 0.17, 0.5802], ["Ga", 0.5077, 0.505, 0.5831], ["Ga", 0.6747, 0.8384, 0.5808], ["Ga", 0.5063, 0.9977, 0.5787], ["Ga", 0.6617, 0.3277, 0.5828], ["Ga", 0.8472, 0.6733, 0.5808], ["Ga", 0.8338, 0.1708, 0.5765], ["N", 0.1703, 0.6682, 0.5669], ["N", 0.3405, 0.0057, 0.5664], ["N", 0.1731, 0.171, 0.5643], ["N", 0.3385, 0.503, 0.5678], ["N", 0.5022, 0.8278, 0.5666], ["N", 0.502, 0.3377, 0.5677], ["N", 0.6738, 0.6696, 0.568], ["N", 0.8359, 0.0031, 0.5652], ["N", 0.6659, 0.1685, 0.5653], ["N", 0.829, 0.4967, 0.5673], ["N", 0.0091, 0.8375, 0.5651], ["N", 0.0037, 0.3376, 0.5642], ["Ga", 0.1678, 0.6674, 0.5264], ["Ga", 0.3342, 0.0007, 0.5261], ["Ga", 0.168, 0.1656, 0.5242], ["Ga", 0.3373, 0.5035, 0.5258], ["Ga", 0.5005, 0.8325, 0.5263], ["Ga", 0.5009, 0.3343, 0.527], ["Ga", 0.668, 0.6672, 0.5271], ["Ga", 0.8326, 0.9995, 0.5253], ["Ga", 0.6654, 0.1674, 0.5255], ["Ga", 0.8312, 0.4991, 0.5266], ["Ga", 0.001, 0.8326, 0.5254], ["Ga", 0.9989, 0.334, 0.5241], ["N", 0.0, 0.5, 0.5125], ["N", 0.1667, 0.8333, 0.5125], ["N", 0.0, 0.0, 0.5125], ["N", 0.1667, 0.3333, 0.5125], ["N", 0.3333, 0.6667, 0.5125], ["N", 0.3333, 0.1667, 0.5125], ["N", 0.5, 0.5, 0.5125], ["N", 0.6667, 0.8333, 0.5125], ["N", 0.5, 0.0, 0.5125], ["N", 0.6667, 0.3333, 0.5125], ["N", 0.8333, 0.6667, 0.5125], ["N", 0.8333, 0.1667, 0.5125], ["Ga", 0.0, 0.5, 0.4721], ["Ga", 0.1667, 0.8333, 0.4721], ["Ga", 0.0, 0.0, 0.4721], ["Ga", 0.1667, 0.3333, 0.4721], ["Ga", 0.3333, 0.6667, 0.4721], ["Ga", 0.3333, 0.1667, 0.4721], ["Ga", 0.5, 0.5, 0.4721], ["Ga", 0.6667, 0.8333, 0.4721], ["Ga", 0.5, 0.0, 0.4721], ["Ga", 0.6667, 0.3333, 0.4721], ["Ga", 0.8333, 0.6667, 0.4721], ["Ga", 0.8333, 0.1667, 0.4721], ["N", 0.1667, 0.6667, 0.4589], ["N", 0.3333, 1.0, 0.4589], ["N", 0.1667, 0.1667, 0.4589], ["N", 0.3333, 0.5, 0.4589], ["N", 0.5, 0.8333, 0.4589], ["N", 0.5, 0.3333, 0.4589], ["N", 0.6667, 0.6667, 0.4589], ["N", 0.8333, 1.0, 0.4589], ["N", 0.6667, 0.1667, 0.4589], ["N", 0.8333, 0.5, 0.4589], ["N", 0.0, 0.8333, 0.4589], ["N", 1.0, 0.3333, 0.4589], ["Ga", 0.1667, 0.6667, 0.4185], ["Ga", 0.3333, 1.0, 0.4185], ["Ga", 0.1667, 0.1667, 0.4185], ["Ga", 0.3333, 0.5, 0.4185], ["Ga", 0.5, 0.8333, 0.4185], ["Ga", 0.5, 0.3333, 0.4185], ["Ga", 0.6667, 0.6667, 0.4185], ["Ga", 0.8333, 1.0, 0.4185], ["Ga", 0.6667, 0.1667, 0.4185], ["Ga", 0.8333, 0.5, 0.4185], ["Ga", 0.0, 0.8333, 0.4185], ["Ga", 1.0, 0.3333, 0.4185], ["N", 0.0, 0.5, 0.4053], ["N", 0.1667, 0.8333, 0.4053], ["N", 0.0, 0.0, 0.4053], ["N", 0.1667, 0.3333, 0.4053], ["N", 0.3333, 0.6667, 0.4053], ["N", 0.3333, 0.1667, 0.4053], ["N", 0.5, 0.5, 0.4053], ["N", 0.6667, 0.8333, 0.4053], ["N", 0.5, 0.0, 0.4053], ["N", 0.6667, 0.3333, 0.4053], ["N", 0.8333, 0.6667, 0.4053], ["N", 0.8333, 0.1667, 0.4053], ["Ga", 0.0, 0.5, 0.3649], ["Ga", 0.1667, 0.8333, 0.3649], ["Ga", 0.0, 0.0, 0.3649], ["Ga", 0.1667, 0.3333, 0.3649], ["Ga", 0.3333, 0.6667, 0.3649], ["Ga", 0.3333, 0.1667, 0.3649], ["Ga", 0.5, 0.5, 0.3649], ["Ga", 0.6667, 0.8333, 0.3649], ["Ga", 0.5, 0.0, 0.3649], ["Ga", 0.6667, 0.3333, 0.3649], ["Ga", 0.8333, 0.6667, 0.3649], ["Ga", 0.8333, 0.1667, 0.3649], ["N", 0.1667, 0.6667, 0.3516], ["N", 0.3333, 1.0, 0.3516], ["N", 0.1667, 0.1667, 0.3516], ["N", 0.3333, 0.5, 0.3516], ["N", 0.5, 0.8333, 0.3516], ["N", 0.5, 0.3333, 0.3516], ["N", 0.6667, 0.6667, 0.3516], ["N", 0.8333, 1.0, 0.3516], ["N", 0.6667, 0.1667, 0.3516], ["N", 0.8333, 0.5, 0.3516], ["N", 0.0, 0.8333, 0.3516], ["N", 1.0, 0.3333, 0.3516], ["H", 0.3333, 1.0, 0.3306], ["H", 0.1667, 0.1667, 0.3306], ["H", 0.3333, 0.5, 0.3306], ["H", 0.5, 0.8333, 0.3306], ["H", 0.6667, 0.6667, 0.3306], ["H", 0.6667, 0.1667, 0.3306], ["H", 0.8333, 0.5, 0.3306], ["H", 0.0, 0.8333, 0.3306], ["H", 1.0, 0.3333, 0.3306], ["Ga", 0.9947, 0.4979, 0.0003], ["Ga", 0.1578, 0.8257, 0.9981], ["Ga", 0.0041, 0.9981, 0.9992], ["Ga", 0.1679, 0.3345, 0.9979], ["Ga", 0.3307, 0.6702, 0.9985], ["Ga", 0.3296, 0.165, 0.0074], ["Ga", 0.4972, 0.5067, 0.9961], ["Ga", 0.6614, 0.8379, 0.9989], ["Ga", 0.5033, 0.0117, 0.999], ["Ga", 0.6666, 0.3354, 0.0074], ["Ga", 0.8257, 0.6729, 0.9981], ["Ga", 0.8362, 0.1654, 0.0011], ["N", 0.1621, 0.6647, 0.0133], ["N", 0.3277, 0.9966, 0.0127], ["N", 0.1659, 0.1698, 0.014], ["N", 0.3324, 0.5023, 0.0121], ["N", 0.4957, 0.8405, 0.0129], ["N", 0.4976, 0.3359, 0.0123], ["N", 0.6592, 0.6681, 0.0126], ["N", 0.8354, 0.9971, 0.0131], ["N", 0.6704, 0.1711, 0.0147], ["N", 0.8297, 0.5058, 0.0133], ["N", 0.9962, 0.8304, 0.0132], ["N", 0.0021, 0.3341, 0.0133], ["Ga", 0.167, 0.6668, 0.0532], ["Ga", 0.3324, 0.9967, 0.0539], ["Ga", 0.1639, 0.1672, 0.0544], ["Ga", 0.3332, 0.5007, 0.0524], ["Ga", 0.4994, 0.8334, 0.053], ["Ga", 0.4997, 0.3359, 0.0548], ["Ga", 0.6659, 0.6672, 0.0527], ["Ga", 0.8333, 0.9984, 0.0532], ["Ga", 0.6672, 0.1651, 0.0548], ["Ga", 0.8357, 0.5036, 0.0542], ["Ga", 0.9996, 0.8329, 0.0531], ["Ga", 0.001, 0.3338, 0.0533], ["N", 0.0, 0.5, 0.0668], ["N", 0.1667, 0.8333, 0.0668], ["N", 0.0, 0.0, 0.0668], ["N", 0.1667, 0.3333, 0.0668], ["N", 0.3333, 0.6667, 0.0668], ["N", 0.3333, 0.1667, 0.0668], ["N", 0.5, 0.5, 0.0668], ["N", 0.6667, 0.8333, 0.0668], ["N", 0.5, 0.0, 0.0668], ["N", 0.6667, 0.3333, 0.0668], ["N", 0.8333, 0.6667, 0.0668], ["N", 0.8333, 0.1667, 0.0668], ["Ga", 0.0, 0.5, 0.1073], ["Ga", 0.1667, 0.8333, 0.1073], ["Ga", 0.0, 0.0, 0.1073], ["Ga", 0.1667, 0.3333, 0.1073], ["Ga", 0.3333, 0.6667, 0.1073], ["Ga", 0.3333, 0.1667, 0.1073], ["Ga", 0.5, 0.5, 0.1073], ["Ga", 0.6667, 0.8333, 0.1073], ["Ga", 0.5, 0.0, 0.1073], ["Ga", 0.6667, 0.3333, 0.1073], ["Ga", 0.8333, 0.6667, 0.1073], ["Ga", 0.8333, 0.1667, 0.1073], ["N", 0.1667, 0.6667, 0.1205], ["N", 0.3333, 1.0, 0.1205], ["N", 0.1667, 0.1667, 0.1205], ["N", 0.3333, 0.5, 0.1205], ["N", 0.5, 0.8333, 0.1205], ["N", 0.5, 0.3333, 0.1205], ["N", 0.6667, 0.6667, 0.1205], ["N", 0.8333, 1.0, 0.1205], ["N", 0.6667, 0.1667, 0.1205], ["N", 0.8333, 0.5, 0.1205], ["N", 0.0, 0.8333, 0.1205], ["N", 1.0, 0.3333, 0.1205], ["Ga", 0.1667, 0.6667, 0.1609], ["Ga", 0.3333, 1.0, 0.1609], ["Ga", 0.1667, 0.1667, 0.1609], ["Ga", 0.3333, 0.5, 0.1609], ["Ga", 0.5, 0.8333, 0.1609], ["Ga", 0.5, 0.3333, 0.1609], ["Ga", 0.6667, 0.6667, 0.1609], ["Ga", 0.8333, 1.0, 0.1609], ["Ga", 0.6667, 0.1667, 0.1609], ["Ga", 0.8333, 0.5, 0.1609], ["Ga", 0.0, 0.8333, 0.1609], ["Ga", 1.0, 0.3333, 0.1609], ["N", 0.0, 0.5, 0.1741], ["N", 0.1667, 0.8333, 0.1741], ["N", 0.0, 0.0, 0.1741], ["N", 0.1667, 0.3333, 0.1741], ["N", 0.3333, 0.6667, 0.1741], ["N", 0.3333, 0.1667, 0.1741], ["N", 0.5, 0.5, 0.1741], ["N", 0.6667, 0.8333, 0.1741], ["N", 0.5, 0.0, 0.1741], ["N", 0.6667, 0.3333, 0.1741], ["N", 0.8333, 0.6667, 0.1741], ["N", 0.8333, 0.1667, 0.1741], ["Ga", 0.0, 0.5, 0.2145], ["Ga", 0.1667, 0.8333, 0.2145], ["Ga", 0.0, 0.0, 0.2145], ["Ga", 0.1667, 0.3333, 0.2145], ["Ga", 0.3333, 0.6667, 0.2145], ["Ga", 0.3333, 0.1667, 0.2145], ["Ga", 0.5, 0.5, 0.2145], ["Ga", 0.6667, 0.8333, 0.2145], ["Ga", 0.5, 0.0, 0.2145], ["Ga", 0.6667, 0.3333, 0.2145], ["Ga", 0.8333, 0.6667, 0.2145], ["Ga", 0.8333, 0.1667, 0.2145], ["N", 0.1667, 0.6667, 0.2277], ["N", 0.3333, 1.0, 0.2277], ["N", 0.1667, 0.1667, 0.2277], ["N", 0.3333, 0.5, 0.2277], ["N", 0.5, 0.8333, 0.2277], ["N", 0.5, 0.3333, 0.2277], ["N", 0.6667, 0.6667, 0.2277], ["N", 0.8333, 1.0, 0.2277], ["N", 0.6667, 0.1667, 0.2277], ["N", 0.8333, 0.5, 0.2277], ["N", 0.0, 0.8333, 0.2277], ["N", 1.0, 0.3333, 0.2277], ["H", 0.3333, 1.0, 0.2488], ["H", 0.1667, 0.1667, 0.2488], ["H", 0.3333, 0.5, 0.2488], ["H", 0.5, 0.8333, 0.2488], ["H", 0.6667, 0.6667, 0.2488], ["H", 0.6667, 0.1667, 0.2488], ["H", 0.8333, 0.5, 0.2488], ["H", 0.0, 0.8333, 0.2488], ["H", 1.0, 0.3333, 0.2488], ["O", 0.0808, 0.9621, 0.77], ["Y", 0.2883, 0.2093, 0.7129], ["Y", 0.7449, 0.241, 0.9355], ["Dy", 0.6233, 0.4088, 0.8893], ["Dy", 0.3309, 0.338, 0.6465], ["Dy", 0.1908, 0.9808, 0.932], ["O", 0.1401, 0.8117, 0.9607], ["Dy", 0.5784, 0.1824, 0.8164], ["O", 0.4954, 0.4983, 0.9587], ["O", 0.5724, 0.2784, 0.8545], ["O", 0.1746, 0.3255, 0.9599], ["Dy", 0.0974, 0.9364, 0.6431], ["Y", 0.6551, 0.7077, 0.9329], ["O", 0.1367, 0.1417, 0.9073], ["O", 0.7562, 0.2305, 0.7875], ["O", 0.8481, 0.2026, 0.6131], ["O", 0.8218, 0.0122, 0.7868], ["O", 0.8453, 0.5154, 0.7394], ["O", 0.8923, 0.7075, 0.6175], ["O", 0.5778, 0.7685, 0.8484], ["Dy", 0.9259, 0.4116, 0.7634], ["O", 0.9643, 0.4812, 0.9632], ["O", 0.2634, 0.2793, 0.7569], ["O", 0.3293, 0.6599, 0.6213], ["O", 0.0779, 0.4031, 0.7348], ["O", 0.1169, 0.2692, 0.6573], ["O", 0.4161, 0.3927, 0.6878], ["O", 0.4443, 0.2342, 0.9101], ["O", 0.1129, 0.7667, 0.7295], ["O", 0.6334, 0.2904, 0.6212], ["Dy", 0.274, 0.906, 0.7], ["O", 0.9677, 0.3642, 0.843], ["O", 0.0602, 0.1166, 0.7129], ["Dy", 0.3473, 0.3556, 0.9273], ["O", 0.8096, 0.6835, 0.9607], ["O", 0.9915, 0.4951, 0.616], ["Dy", 0.4484, 0.0798, 0.8796], ["O", 0.8254, 0.0943, 0.731], ["O", 0.9052, 0.9056, 0.663], ["O", 0.6205, 0.0722, 0.9066], ["O", 0.521, 0.0675, 0.963], ["O", 0.0801, 0.5885, 0.9068], ["O", 0.2283, 0.9769, 0.863], ["Dy", 0.8972, 0.0751, 0.638], ["Y", 0.8288, 0.3377, 0.6427], ["Y", 0.0076, 0.2901, 0.6948], ["O", 0.6318, 0.8401, 0.9619], ["O", 0.401, 0.1975, 0.8013], ["Y", 0.5131, 0.8178, 0.6446], ["O", 0.3656, 0.0789, 0.7306], ["O", 0.0982, 0.7745, 0.6714], ["O", 0.0314, 0.825, 0.9044], ["O", 0.8165, 0.9076, 0.9096], ["O", 0.2503, 0.4537, 0.9045], ["O", 0.081, 0.3165, 0.792], ["Dy", 0.1402, 0.5244, 0.8189], ["O", 0.5207, 0.9808, 0.616], ["O", 0.9466, 0.2792, 0.9168], ["Dy", 0.141, 0.4914, 0.9389], ["O", 0.2619, 0.4235, 0.8456], ["Y", 0.303, 0.0296, 0.7725], ["Dy", 0.9492, 0.0937, 0.9359], ["O", 0.6993, 0.8566, 0.6191], ["Dy", 0.044, 0.0012, 0.8725], ["Dy", 0.834, 0.93, 0.7028], ["Y", 0.4118, 0.6009, 0.874], ["Dy", 0.1432, 0.653, 0.6412], ["Dy", 0.2858, 0.4961, 0.756], ["O", 0.4724, 0.9757, 0.7873], ["O", 0.556, 0.0165, 0.8455], ["Dy", 0.0583, 0.321, 0.8783], ["O", 0.3356, 0.6169, 0.7942], ["O", 0.743, 0.5581, 0.6762], ["Dy", 0.1727, 0.7669, 0.8803], ["O", 0.468, 0.6212, 0.7344], ["O", 0.769, 0.44, 0.9199], ["Y", 0.9319, 0.6121, 0.6988], ["O", 0.5341, 0.5318, 0.8996], ["O", 0.0335, 0.0379, 0.6128], ["O", 0.2048, 0.8525, 0.6177], ["O", 0.419, 0.9105, 0.6693], ["Dy", 0.9115, 0.1626, 0.8212], ["O", 0.0875, 0.1181, 0.8304], ["O", 0.8221, 0.7577, 0.7253], ["Dy", 0.5961, 0.5905, 0.707], ["Dy", 0.6776, 0.0376, 0.7639], ["Y", 0.4559, 0.8128, 0.8203], ["Dy", 0.9481, 0.6369, 0.9354], ["Dy", 0.024, 0.1254, 0.7588], ["O", 0.0258, 0.5945, 0.7886], ["Dy", 0.7247, 0.6798, 0.643], ["O", 0.5087, 0.5156, 0.6215], ["O", 0.0579, 0.0198, 0.9629], ["O", 0.5152, 0.7697, 0.9062], ["Y", 0.2614, 0.2843, 0.8131], ["O", 0.8287, 0.1505, 0.9643], ["O", 0.82, 0.1635, 0.6702], ["Dy", 0.4655, 0.8751, 0.9384], ["O", 0.3222, 0.9049, 0.9103], ["O", 0.624, 0.755, 0.6774], ["O", 0.2759, 0.6989, 0.8486], ["O", 0.2805, 0.0796, 0.673], ["Dy", 0.4467, 0.089, 0.64], ["O", 0.3163, 0.6734, 0.9609], ["O", 0.9936, 0.4763, 0.6745], ["Dy", 0.962, 0.7336, 0.7593], ["O", 0.3255, 0.1708, 0.6187], ["O", 0.8974, 0.095, 0.8651], ["Y", 0.6804, 0.9454, 0.8795]]}, "structure_after_r2scan": {"lattice_angstrom": [[9.567, 5.524, 0.0], [-9.567, 5.524, 0.0], [0.0, 0.0, 48.426]], "sites_fractional": [["Ga", 0.9963, 0.4993, 0.5797], ["Ga", 0.1757, 0.8381, 0.5802], ["Ga", 0.0025, 0.0036, 0.5783], ["Ga", 0.1676, 0.3327, 0.572], ["Ga", 0.3296, 0.6618, 0.5809], ["Ga", 0.3355, 0.1659, 0.579], ["Ga", 0.5075, 0.5021, 0.5818], ["Ga", 0.6677, 0.8282, 0.5793], ["Ga", 0.5108, 0.993, 0.5801], ["Ga", 0.6583, 0.3223, 0.5828], ["Ga", 0.848, 0.6738, 0.5802], ["Ga", 0.8356, 0.1727, 0.5767], ["N", 0.1666, 0.6664, 0.5668], ["N", 0.3445, 0.0022, 0.5668], ["N", 0.1706, 0.1679, 0.5648], ["N", 0.3379, 0.4996, 0.5671], ["N", 0.4987, 0.823, 0.566], ["N", 0.5009, 0.3345, 0.5671], ["N", 0.6735, 0.6653, 0.5668], ["N", 0.8323, 0.0001, 0.5659], ["N", 0.6654, 0.1647, 0.5654], ["N", 0.8269, 0.4948, 0.5674], ["N", 0.0114, 0.8413, 0.5655], ["N", 0.005, 0.3391, 0.5645], ["Ga", 0.1667, 0.6669, 0.5264], ["Ga", 0.3351, 1.0, 0.5264], ["Ga", 0.1674, 0.1651, 0.5246], ["Ga", 0.3366, 0.5025, 0.5257], ["Ga", 0.4999, 0.8324, 0.526], ["Ga", 0.5011, 0.334, 0.5267], ["Ga", 0.6681, 0.6663, 0.5265], ["Ga", 0.8327, 0.9993, 0.5258], ["Ga", 0.6652, 0.1668, 0.5258], ["Ga", 0.8311, 0.4987, 0.5269], ["Ga", 0.0015, 0.8337, 0.5257], ["Ga", 0.9993, 0.3345, 0.5245], ["N", 0.0, 0.5, 0.5125], ["N", 0.1667, 0.8333, 0.5125], ["N", 0.0, 0.0, 0.5125], ["N", 0.1667, 0.3333, 0.5125], ["N", 0.3333, 0.6667, 0.5125], ["N", 0.3333, 0.1667, 0.5125], ["N", 0.5, 0.5, 0.5125], ["N", 0.6667, 0.8333, 0.5125], ["N", 0.5, 0.0, 0.5125], ["N", 0.6667, 0.3333, 0.5125], ["N", 0.8333, 0.6667, 0.5125], ["N", 0.8333, 0.1667, 0.5125], ["Ga", 0.0, 0.5, 0.4721], ["Ga", 0.1667, 0.8333, 0.4721], ["Ga", 0.0, 0.0, 0.4721], ["Ga", 0.1667, 0.3333, 0.4721], ["Ga", 0.3333, 0.6667, 0.4721], ["Ga", 0.3333, 0.1667, 0.4721], ["Ga", 0.5, 0.5, 0.4721], ["Ga", 0.6667, 0.8333, 0.4721], ["Ga", 0.5, 0.0, 0.4721], ["Ga", 0.6667, 0.3333, 0.4721], ["Ga", 0.8333, 0.6667, 0.4721], ["Ga", 0.8333, 0.1667, 0.4721], ["N", 0.1667, 0.6667, 0.4589], ["N", 0.3333, 1.0, 0.4589], ["N", 0.1667, 0.1667, 0.4589], ["N", 0.3333, 0.5, 0.4589], ["N", 0.5, 0.8333, 0.4589], ["N", 0.5, 0.3333, 0.4589], ["N", 0.6667, 0.6667, 0.4589], ["N", 0.8333, 1.0, 0.4589], ["N", 0.6667, 0.1667, 0.4589], ["N", 0.8333, 0.5, 0.4589], ["N", 0.0, 0.8333, 0.4589], ["N", 1.0, 0.3333, 0.4589], ["Ga", 0.1667, 0.6667, 0.4185], ["Ga", 0.3333, 1.0, 0.4185], ["Ga", 0.1667, 0.1667, 0.4185], ["Ga", 0.3333, 0.5, 0.4185], ["Ga", 0.5, 0.8333, 0.4185], ["Ga", 0.5, 0.3333, 0.4185], ["Ga", 0.6667, 0.6667, 0.4185], ["Ga", 0.8333, 1.0, 0.4185], ["Ga", 0.6667, 0.1667, 0.4185], ["Ga", 0.8333, 0.5, 0.4185], ["Ga", 0.0, 0.8333, 0.4185], ["Ga", 1.0, 0.3333, 0.4185], ["N", 0.0, 0.5, 0.4053], ["N", 0.1667, 0.8333, 0.4053], ["N", 0.0, 0.0, 0.4053], ["N", 0.1667, 0.3333, 0.4053], ["N", 0.3333, 0.6667, 0.4053], ["N", 0.3333, 0.1667, 0.4053], ["N", 0.5, 0.5, 0.4053], ["N", 0.6667, 0.8333, 0.4053], ["N", 0.5, 0.0, 0.4053], ["N", 0.6667, 0.3333, 0.4053], ["N", 0.8333, 0.6667, 0.4053], ["N", 0.8333, 0.1667, 0.4053], ["Ga", 0.0, 0.5, 0.3649], ["Ga", 0.1667, 0.8333, 0.3649], ["Ga", 0.0, 0.0, 0.3649], ["Ga", 0.1667, 0.3333, 0.3649], ["Ga", 0.3333, 0.6667, 0.3649], ["Ga", 0.3333, 0.1667, 0.3649], ["Ga", 0.5, 0.5, 0.3649], ["Ga", 0.6667, 0.8333, 0.3649], ["Ga", 0.5, 0.0, 0.3649], ["Ga", 0.6667, 0.3333, 0.3649], ["Ga", 0.8333, 0.6667, 0.3649], ["Ga", 0.8333, 0.1667, 0.3649], ["N", 0.1667, 0.6667, 0.3516], ["N", 0.3333, 1.0, 0.3516], ["N", 0.1667, 0.1667, 0.3516], ["N", 0.3333, 0.5, 0.3516], ["N", 0.5, 0.8333, 0.3516], ["N", 0.5, 0.3333, 0.3516], ["N", 0.6667, 0.6667, 0.3516], ["N", 0.8333, 1.0, 0.3516], ["N", 0.6667, 0.1667, 0.3516], ["N", 0.8333, 0.5, 0.3516], ["N", 0.0, 0.8333, 0.3516], ["N", 1.0, 0.3333, 0.3516], ["H", 0.3333, 1.0, 0.3306], ["H", 0.1667, 0.1667, 0.3306], ["H", 0.3333, 0.5, 0.3306], ["H", 0.5, 0.8333, 0.3306], ["H", 0.6667, 0.6667, 0.3306], ["H", 0.6667, 0.1667, 0.3306], ["H", 0.8333, 0.5, 0.3306], ["H", 0.0, 0.8333, 0.3306], ["H", 1.0, 0.3333, 0.3306], ["Ga", 0.9933, 0.4952, 0.0005], ["Ga", 0.1554, 0.8228, 0.9978], ["Ga", 0.0033, 0.9961, 0.9989], ["Ga", 0.1666, 0.3311, 0.9986], ["Ga", 0.3266, 0.6639, 0.9982], ["Ga", 0.3285, 0.1621, 0.0069], ["Ga", 0.4953, 0.503, 0.9968], ["Ga", 0.6607, 0.8359, 0.9982], ["Ga", 0.5014, 0.0078, 0.9988], ["Ga", 0.6663, 0.3339, 0.007], ["Ga", 0.8238, 0.6708, 0.9983], ["Ga", 0.8351, 0.1636, 0.001], ["N", 0.1605, 0.6624, 0.0132], ["N", 0.3266, 0.9939, 0.0126], ["N", 0.1646, 0.1662, 0.0141], ["N", 0.331, 0.4993, 0.0125], ["N", 0.4937, 0.8362, 0.0124], ["N", 0.4968, 0.3333, 0.0125], ["N", 0.6577, 0.6666, 0.0127], ["N", 0.8344, 0.9949, 0.0129], ["N", 0.6685, 0.1686, 0.0145], ["N", 0.829, 0.5045, 0.0135], ["N", 0.995, 0.8287, 0.0132], ["N", 0.0006, 0.3316, 0.0135], ["Ga", 0.1668, 0.6665, 0.053], ["Ga", 0.3321, 0.9962, 0.0536], ["Ga", 0.1639, 0.1668, 0.0543], ["Ga", 0.333, 0.5004, 0.0526], ["Ga", 0.4989, 0.8327, 0.0525], ["Ga", 0.4994, 0.3356, 0.0545], ["Ga", 0.6655, 0.6672, 0.0526], ["Ga", 0.8332, 0.9979, 0.053], ["Ga", 0.667, 0.1649, 0.0546], ["Ga", 0.8353, 0.5034, 0.054], ["Ga", 0.9995, 0.8327, 0.053], ["Ga", 0.0008, 0.3334, 0.0534], ["N", 0.0, 0.5, 0.0668], ["N", 0.1667, 0.8333, 0.0668], ["N", 0.0, 0.0, 0.0668], ["N", 0.1667, 0.3333, 0.0668], ["N", 0.3333, 0.6667, 0.0668], ["N", 0.3333, 0.1667, 0.0668], ["N", 0.5, 0.5, 0.0668], ["N", 0.6667, 0.8333, 0.0668], ["N", 0.5, 0.0, 0.0668], ["N", 0.6667, 0.3333, 0.0668], ["N", 0.8333, 0.6667, 0.0668], ["N", 0.8333, 0.1667, 0.0668], ["Ga", 0.0, 0.5, 0.1073], ["Ga", 0.1667, 0.8333, 0.1073], ["Ga", 0.0, 0.0, 0.1073], ["Ga", 0.1667, 0.3333, 0.1073], ["Ga", 0.3333, 0.6667, 0.1073], ["Ga", 0.3333, 0.1667, 0.1073], ["Ga", 0.5, 0.5, 0.1073], ["Ga", 0.6667, 0.8333, 0.1073], ["Ga", 0.5, 0.0, 0.1073], ["Ga", 0.6667, 0.3333, 0.1073], ["Ga", 0.8333, 0.6667, 0.1073], ["Ga", 0.8333, 0.1667, 0.1073], ["N", 0.1667, 0.6667, 0.1205], ["N", 0.3333, 1.0, 0.1205], ["N", 0.1667, 0.1667, 0.1205], ["N", 0.3333, 0.5, 0.1205], ["N", 0.5, 0.8333, 0.1205], ["N", 0.5, 0.3333, 0.1205], ["N", 0.6667, 0.6667, 0.1205], ["N", 0.8333, 1.0, 0.1205], ["N", 0.6667, 0.1667, 0.1205], ["N", 0.8333, 0.5, 0.1205], ["N", 0.0, 0.8333, 0.1205], ["N", 1.0, 0.3333, 0.1205], ["Ga", 0.1667, 0.6667, 0.1609], ["Ga", 0.3333, 1.0, 0.1609], ["Ga", 0.1667, 0.1667, 0.1609], ["Ga", 0.3333, 0.5, 0.1609], ["Ga", 0.5, 0.8333, 0.1609], ["Ga", 0.5, 0.3333, 0.1609], ["Ga", 0.6667, 0.6667, 0.1609], ["Ga", 0.8333, 1.0, 0.1609], ["Ga", 0.6667, 0.1667, 0.1609], ["Ga", 0.8333, 0.5, 0.1609], ["Ga", 0.0, 0.8333, 0.1609], ["Ga", 1.0, 0.3333, 0.1609], ["N", 0.0, 0.5, 0.1741], ["N", 0.1667, 0.8333, 0.1741], ["N", 0.0, 0.0, 0.1741], ["N", 0.1667, 0.3333, 0.1741], ["N", 0.3333, 0.6667, 0.1741], ["N", 0.3333, 0.1667, 0.1741], ["N", 0.5, 0.5, 0.1741], ["N", 0.6667, 0.8333, 0.1741], ["N", 0.5, 0.0, 0.1741], ["N", 0.6667, 0.3333, 0.1741], ["N", 0.8333, 0.6667, 0.1741], ["N", 0.8333, 0.1667, 0.1741], ["Ga", 0.0, 0.5, 0.2145], ["Ga", 0.1667, 0.8333, 0.2145], ["Ga", 0.0, 0.0, 0.2145], ["Ga", 0.1667, 0.3333, 0.2145], ["Ga", 0.3333, 0.6667, 0.2145], ["Ga", 0.3333, 0.1667, 0.2145], ["Ga", 0.5, 0.5, 0.2145], ["Ga", 0.6667, 0.8333, 0.2145], ["Ga", 0.5, 0.0, 0.2145], ["Ga", 0.6667, 0.3333, 0.2145], ["Ga", 0.8333, 0.6667, 0.2145], ["Ga", 0.8333, 0.1667, 0.2145], ["N", 0.1667, 0.6667, 0.2277], ["N", 0.3333, 1.0, 0.2277], ["N", 0.1667, 0.1667, 0.2277], ["N", 0.3333, 0.5, 0.2277], ["N", 0.5, 0.8333, 0.2277], ["N", 0.5, 0.3333, 0.2277], ["N", 0.6667, 0.6667, 0.2277], ["N", 0.8333, 1.0, 0.2277], ["N", 0.6667, 0.1667, 0.2277], ["N", 0.8333, 0.5, 0.2277], ["N", 0.0, 0.8333, 0.2277], ["N", 1.0, 0.3333, 0.2277], ["H", 0.3333, 1.0, 0.2488], ["H", 0.1667, 0.1667, 0.2488], ["H", 0.3333, 0.5, 0.2488], ["H", 0.5, 0.8333, 0.2488], ["H", 0.6667, 0.6667, 0.2488], ["H", 0.6667, 0.1667, 0.2488], ["H", 0.8333, 0.5, 0.2488], ["H", 0.0, 0.8333, 0.2488], ["H", 1.0, 0.3333, 0.2488], ["O", 0.0676, 0.9272, 0.7703], ["Y", 0.2796, 0.2084, 0.708], ["Y", 0.7337, 0.2215, 0.9346], ["Dy", 0.5988, 0.3797, 0.8912], ["Dy", 0.353, 0.327, 0.6448], ["Dy", 0.1768, 0.9661, 0.9302], ["O", 0.1351, 0.8042, 0.9605], ["Dy", 0.5628, 0.1557, 0.8171], ["O", 0.4894, 0.4875, 0.9593], ["O", 0.5548, 0.2544, 0.8555], ["O", 0.1727, 0.3169, 0.9611], ["Dy", 0.0734, 0.9226, 0.6423], ["Y", 0.6407, 0.6885, 0.9328], ["O", 0.102, 0.112, 0.906], ["O", 0.7488, 0.1994, 0.7896], ["O", 0.8536, 0.2074, 0.6131], ["O", 0.8137, 0.9817, 0.7877], ["O", 0.8362, 0.4795, 0.7386], ["O", 0.8964, 0.7218, 0.6162], ["O", 0.553, 0.7446, 0.8479], ["Dy", 0.9091, 0.3746, 0.7637], ["O", 0.9549, 0.4677, 0.9638], ["O", 0.2432, 0.2211, 0.7577], ["O", 0.3126, 0.6393, 0.6191], ["O", 0.0587, 0.3495, 0.7374], ["O", 0.1821, 0.2902, 0.6716], ["O", 0.4638, 0.3469, 0.6807], ["O", 0.4147, 0.2067, 0.9113], ["O", 0.1071, 0.7365, 0.7286], ["O", 0.6231, 0.2735, 0.6202], ["Dy", 0.2529, 0.8866, 0.6988], ["O", 0.9645, 0.333, 0.8436], ["O", 0.04, 0.0769, 0.7126], ["Dy", 0.3348, 0.3416, 0.9295], ["O", 0.8016, 0.676, 0.961], ["O", 0.9822, 0.5, 0.617], ["Dy", 0.4249, 0.0554, 0.8796], ["O", 0.7948, 0.0392, 0.7313], ["O", 0.8771, 0.8863, 0.6611], ["O", 0.6023, 0.052, 0.9064], ["O", 0.516, 0.0559, 0.9625], ["O", 0.0661, 0.5734, 0.9084], ["O", 0.2034, 0.9526, 0.8656], ["Dy", 0.8335, 0.0291, 0.6349], ["Y", 0.8217, 0.3346, 0.6436], ["Y", 0.0085, 0.2722, 0.6942], ["O", 0.6341, 0.8366, 0.961], ["O", 0.391, 0.1779, 0.8031], ["Y", 0.4885, 0.768, 0.6447], ["O", 0.3504, 0.066, 0.7262], ["O", 0.0712, 0.7598, 0.6709], ["O", 0.0118, 0.7991, 0.9053], ["O", 0.799, 0.8786, 0.9077], ["O", 0.2347, 0.4284, 0.9048], ["O", 0.0836, 0.282, 0.7933], ["Dy", 0.1303, 0.4947, 0.8193], ["O", 0.5281, 0.9632, 0.6176], ["O", 0.936, 0.2547, 0.9163], ["Dy", 0.1229, 0.4673, 0.9384], ["O", 0.2546, 0.4036, 0.8466], ["Y", 0.2951, 0.0382, 0.7687], ["Dy", 0.9205, 0.0608, 0.9358], ["O", 0.6747, 0.8231, 0.6177], ["Dy", 1.0, 0.9554, 0.8744], ["Dy", 0.8271, 0.8965, 0.7037], ["Y", 0.3942, 0.5796, 0.8747], ["Dy", 0.1418, 0.6497, 0.6431], ["Dy", 0.2638, 0.4363, 0.7585], ["O", 0.4601, 0.9595, 0.7869], ["O", 0.5241, 0.9861, 0.8462], ["Dy", 0.0538, 0.2757, 0.8781], ["O", 0.3236, 0.5892, 0.793], ["O", 0.7564, 0.5253, 0.6713], ["Dy", 0.1552, 0.7431, 0.8804], ["O", 0.4213, 0.4874, 0.7291], ["O", 0.7507, 0.4206, 0.9213], ["Y", 0.9295, 0.5868, 0.6988], ["O", 0.5167, 0.5097, 0.9005], ["O", 0.0152, 0.0456, 0.615], ["O", 0.2091, 0.857, 0.6182], ["O", 0.3665, 0.8431, 0.6664], ["Dy", 0.8989, 0.1349, 0.8218], ["O", 0.0751, 0.1036, 0.8377], ["O", 0.8172, 0.7144, 0.7231], ["Dy", 0.5989, 0.537, 0.7047], ["Dy", 0.665, 0.0058, 0.7661], ["Y", 0.4304, 0.7874, 0.8196], ["Dy", 0.9348, 0.6197, 0.9362], ["Dy", 0.0084, 0.087, 0.7583], ["O", 0.0111, 0.5573, 0.7882], ["Dy", 0.7208, 0.6568, 0.643], ["O", 0.5119, 0.5127, 0.6203], ["O", 0.0514, 0.0123, 0.9623], ["O", 0.4974, 0.748, 0.9068], ["Y", 0.2493, 0.252, 0.8179], ["O", 0.8221, 0.1413, 0.9645], ["O", 0.8241, 0.1559, 0.6685], ["Dy", 0.4495, 0.8576, 0.9386], ["O", 0.306, 0.8813, 0.9102], ["O", 0.6028, 0.7039, 0.677], ["O", 0.2542, 0.6712, 0.8483], ["O", 0.2616, 0.0513, 0.6703], ["Dy", 0.4144, 0.0484, 0.6382], ["O", 0.3057, 0.6551, 0.9607], ["O", 0.0045, 0.4636, 0.6743], ["Dy", 0.9619, 0.7008, 0.7598], ["O", 0.3182, 0.1554, 0.6169], ["O", 0.8637, 0.0579, 0.8645], ["Y", 0.6529, 0.9204, 0.8787]]}, "definitions": "The barrier for holes is the channel's valence edge less the insulator's, and that for electrons is the insulator's conduction edge less the channel's. By our own rule, the glass's valence edge passes over one filled level for every 20 anions, which in oxides usually puts it 0.2 to 0.7 eV under the highest, and with nitrogen can put it further. Its conduction edge passes over up to as many empty levels that are spread over fewer than ten atoms.", "run_times": ["r²SCAN and HSE06 on the channel's crystal in our DFT code (4 atoms): 11 s on 16 vCPUs (Intel Xeon).", "melt, quench and vibrations of the glass with PET-MAD, 6 runs (100 atoms): 1,499 to 1,558 s each on 4 vCPUs (AMD EPYC).", "r²SCAN relaxation of the glass in our DFT code, 6 runs (100 atoms): 156 to 472 s each on 16 vCPUs (Intel Xeon).", "levels of the glass in our DFT code, once with HSE06 and twice with dielectric-dependent PBE0, 6 runs (100 atoms): 427 to 939 s each on 16 vCPUs (Intel Xeon).", "melt and quench of the insulator on the channel with PET-MAD, 10 runs (277 atoms): 1,023 to 1,332 s each on 16 vCPUs (AMD EPYC, Intel Xeon).", "r²SCAN relaxation of the stack in our DFT code, 10 runs (367 atoms): 448 to 1,410 s each on 16 vCPUs (Intel Xeon)."]}